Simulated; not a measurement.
{"conductor": "Ru (hcp)", "boundary": "(11-28)[1-100] symmetric tilt boundary", "disorientation_deg": 43, "series": ["The resistance of grain boundaries in Ru (hcp): symmetric tilt about [1-100]", "The resistance of the (11-28)[1-100] symmetric tilt boundary in hcp conductors"], "method": "Landauer transmission at zero bias between two semi-infinite perfect crystals, from plane-wave PAW DFT in our DFT code, in r²SCAN, PBEsol and LAK (the meta-GGA of Lebeda, Aschebrock and Kümmel), all on one structure. The junction's potential comes from a slab of 192 atoms, with about 15 Å or more of each crystal, k-points that span 38 Å or more, a Gaussian smearing of 0.1 eV and no search for lower electronic states. The program then solved that slab again with Fermi–Dirac occupations at 300 K, on k-points that it chose for an error of 1% in the resistance (120 inequivalent ones in r²SCAN, where the table of runs counts the first run's). Each crystal's potential comes from a bulk run of its own. The plane waves fade out smoothly around 450 eV in r²SCAN, 360 eV in PBEsol and 570 eV in LAK. The conductance per area, G, is averaged over the electrons' energies at 300 K, with the atoms at rest, and is summed over 247 inequivalent k-points in r²SCAN, which the program refined. With G₁ and G₂ the perfect crystals' ballistic conductances, the specific resistance is 1/G − (1/G₁ + 1/G₂)/2, a formula that takes the arriving electrons' directions to be randomised. 1 fΩ m² is 10⁻¹⁵ Ω m².", "structure_found_by": "The clean boundary is flat, ordered and at 0 K. 1,566 trials on interatomic potentials, ranked by the learned potential PET-MAD, proposed its forms. r²SCAN relaxed the best in a periodic bicrystal, whose boundaries are about 12 Å apart, and this is the lowest that ended soundly, or the simplest that ties with it. It was then set between two perfect crystals at r²SCAN's lattice, which were held at the offset of that bicrystal's grains, and r²SCAN relaxed the 18 Å between them again, in a slab with about 7 Å or more of each.", "tests": "On 15 ordered grain boundaries in 11 conductors, 25 Å of each crystal in the slab changed the resistance by at most 0.5%. Relaxing a region about 10 Å thicker around each of those boundaries changed its resistance by at most 2%. As a second code, SIESTA with TBtrans repeated 200 of our smaller ordered boundaries in PBEsol, on the same structures and by the same formula. Of those, 95 had a guest, and 183 were drawn at random. It gave no result on 2 more. Our DFT code's whole resistance differed from SIESTA's by a median 1.3%, and by at most 20%.", "lab_check": "This method missed its lab check. As a share of what measured polycrystals show for each boundary crossed, which is itself uncertain by up to twofold, the median resistance of clean coincidence boundaries was about 90% in Al, 20% in Cu and 20% in Ni. Against less certain measurements it was about 50% in Au and 80% in Mo. Aluminium's coherent twin resisted 9 times as much as in its one measurement, in each of two programs. Earlier studies by this method missed too, as real boundaries in bulk metals resisted more than the calculated ones.", "doubts": ["Some of these results are doubtful; see the notes after them."], "results": {"r²SCAN": {"specific_resistance_fOhm_m2": 0.74, "conductance_per_fOhm_m2": 0.7621, "perfect_crystal's_ballistic_conductance_per_fOhm_m2": 1.75, "percent_of_channels_reflected": 56.4, "program's_estimate_of_the_k_sum's_error_in_the_conductance_percent": 0.8}, "PBEsol": {"specific_resistance_fOhm_m2": 0.735, "conductance_per_fOhm_m2": 0.7634, "perfect_crystal's_ballistic_conductance_per_fOhm_m2": 1.74, "percent_of_channels_reflected": 56.1, "program's_estimate_of_the_k_sum's_error_in_the_conductance_percent": 0.8}, "LAK": {"specific_resistance_fOhm_m2": 0.754, "conductance_per_fOhm_m2": 0.7551, "perfect_crystal's_ballistic_conductance_per_fOhm_m2": 1.75, "percent_of_channels_reflected": 57.0, "program's_estimate_of_the_k_sum's_error_in_the_conductance_percent": 0.8}}, "range_across_methods_as_percent_of_their_mean": 2.6, "resistivity_that_one_such_boundary_across_a_line_every_10_nm_would_add_uOhm_cm": {"r²SCAN": 7.4, "PBEsol": 7.35, "LAK": 7.54}, "copper_calculated_likewise": {"boundary": "Σ5 (210)[001] symmetric tilt boundary", "specific_resistance_fOhm_m2": {"r²SCAN": 0.142, "PBEsol": 0.14, "LAK": 0.146}, "this_boundary's_over_that": {"r²SCAN": 5.2, "PBEsol": 5.2, "LAK": 5.2}}, "the_boundary": {"about": "In r²SCAN, for the clean boundary in the periodic bicrystal. A bond joins atoms within 3.24 Å. An atom is disturbed if its neighbours lie, as a root mean square, over a tenth of the shortest bond from their places in either grain.", "lattice_constants_A": [2.704, 2.704, 4.262], "energy_J_m2": 2.112, "excess_volume_A3_per_A2": 0.28, "repeat's_area_A2": 54.5, "the_boundary's_plane_is": "no mirror or glide plane", "disturbed_atoms_per_nm2": 36.7, "net_bonds_missing_per_nm2": 22.0, "shortest_distances_A": {"bicrystal": {"Ru–Ru": 2.45}, "bulk": {"Ru–Ru": 2.64}}}, "its_electrons": {"method": "r²SCAN", "percent_reflected_at_0.15_eV_below_the_Fermi_level_at_it_and_0.15_eV_above": [56, 56, 57], "least_and_most_Bader_charge_e": {"between_the_crystals": {"Ru": [-0.04, 0.02]}, "in_the_lower_crystal": {"Ru": 0.0}}}, "structure": {"repeat_in_the_plane_A": [[4.6836, 0.0, 0.0], [0.0, 11.6259, 0.0]], "lower_crystal": {"fills_the_heights_below_A": 3.115, "vectors_A": [[4.6836, 0.0, 0.0], [0.0, 11.6259, 0.0], [-2.3418, 1.2579, 0.4957]], "atoms_A": [["Ru", -1.272, 8.872, 3.859], ["Ru", 0.289, 8.09, 5.842]]}, "atoms_between_A": [["Ru", 2.633, 1.797, 3.366], ["Ru", 1.069, 7.613, 3.367], ["Ru", 0.288, 3.051, 3.86], ["Ru", 3.417, 8.859, 3.871], ["Ru", 2.633, 4.315, 4.348], ["Ru", 1.073, 10.116, 4.362], ["Ru", 0.284, 5.561, 4.866], ["Ru", 3.414, 11.369, 4.855], ["Ru", 2.636, 6.825, 5.356], ["Ru", 1.069, 1.008, 5.332], ["Ru", 0.295, 8.072, 5.871], ["Ru", 3.408, 2.266, 5.846], ["Ru", 2.632, 9.33, 6.347], ["Ru", 1.071, 3.526, 6.327], ["Ru", 0.291, 10.586, 6.843], ["Ru", 3.402, 4.793, 6.842], ["Ru", 2.629, 0.228, 7.313], ["Ru", 1.086, 6.046, 7.309], ["Ru", 0.293, 1.49, 7.805], ["Ru", 3.415, 7.299, 7.874], ["Ru", 2.624, 2.775, 8.293], ["Ru", 1.09, 8.578, 8.346], ["Ru", 0.261, 3.997, 8.793], ["Ru", 3.423, 9.805, 8.81], ["Ru", 1.066, 11.091, 9.287], ["Ru", 2.656, 5.293, 9.356], ["Ru", 3.4, 0.733, 9.759], ["Ru", 0.311, 6.549, 9.777], ["Ru", 1.024, 1.979, 10.251], ["Ru", 2.713, 7.739, 10.375], ["Ru", 0.25, 9.108, 10.859], ["Ru", 3.402, 3.246, 10.909], ["Ru", 1.034, 4.333, 11.16], ["Ru", 2.727, 10.32, 11.219], ["Ru", 0.113, 0.2, 11.845], ["Ru", 2.509, 1.137, 12.155], ["Ru", 4.517, 6.95, 12.203], ["Ru", 2.229, 6.013, 12.514], ["Ru", 4.298, 4.507, 13.14], ["Ru", 1.308, 10.146, 13.199], ["Ru", 3.623, 9.059, 13.449], ["Ru", 2.092, 3.295, 13.499], ["Ru", 4.312, 1.926, 13.983], ["Ru", 1.318, 7.791, 14.107], ["Ru", 2.031, 0.736, 14.582], ["Ru", 3.626, 6.546, 14.6], ["Ru", 4.369, 11.106, 15.003], ["Ru", 1.276, 5.278, 15.072], ["Ru", 3.603, 3.992, 15.549], ["Ru", 2.081, 9.81, 15.566], ["Ru", 1.252, 2.765, 16.012], ["Ru", 4.401, 8.588, 16.065], ["Ru", 3.61, 1.486, 16.484], ["Ru", 2.049, 7.302, 16.553], ["Ru", 1.255, 0.233, 17.05], ["Ru", 4.397, 6.041, 17.045], ["Ru", 3.623, 10.606, 17.516], ["Ru", 2.051, 4.773, 17.515], ["Ru", 1.271, 9.339, 18.032], ["Ru", 4.394, 3.517, 18.011], ["Ru", 2.047, 2.259, 18.488], ["Ru", 3.617, 8.079, 18.512], ["Ru", 4.39, 1.012, 19.002], ["Ru", 1.273, 6.821, 19.026], ["Ru", 2.058, 11.374, 19.492], ["Ru", 3.611, 5.556, 19.504], ["Ru", 4.393, 10.128, 20.01], ["Ru", 1.268, 4.303, 19.996], ["Ru", 2.054, 8.864, 20.499], ["Ru", 3.609, 3.046, 20.487], ["Ru", 4.393, 7.61, 20.992], ["Ru", 1.273, 1.8, 20.992]], "upper_crystal": {"fills_the_heights_above_A": 21.243, "vectors_A": [[-4.6836, 0.0, 0.0], [0.0, -11.6259, 0.0], [2.3418, -1.2579, 0.4957]], "atoms_A": [["Ru", 5.956, 2.754, 16.038], ["Ru", 4.395, 3.535, 18.021]]}}, "notes_on_the_results": {"doubts": ["In the transmission's longer slab r²SCAN leaves a force of 0.13 eV/Å on a relaxed atom."]}, "run_times": ["r²SCAN relaxation between two leads, in our DFT code (128 atoms): 19 s on one H200.", "r²SCAN transmission in our DFT code (192 atoms): 576 s on one H200.", "PBEsol transmission in our DFT code (192 atoms): 526 s on one H200.", "LAK transmission in our DFT code (192 atoms): 713 s on one H200."]}